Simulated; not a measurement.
{"formula": "TaPd6Au", "space_group": "P4/mmm", "property": "Bader charges", "method": {"name": "r²SCAN, with Bader's analysis of the density", "program": "our DFT code", "known_error": "In our tests on over 100 crystals, our DFT code's and VASP's mean charges of an element differed by 0.01 e in the median, and by about 0.3 e at most, in perchlorates, where our DFT code's match a calculation with all the electrons."}, "notes": ["Sites are numbered by element in the order of the structure's list, and are given only where an element's atoms differ by 0.05 e or more.", "A Bader charge is not an oxidation state: in a salt it's usually smaller, and in an alloy it also counts how the atoms share the space.", "Our own script averages the atoms' charges, and gives any maximum of the density on a bond between two like atoms of a non-metal or metalloid to those atoms.", "Electrons between the atoms, as in an electride, count as an atom's unless the density has a maximum there.", "The values leave out spin–orbit coupling."], "structure": {"cell": {"a": 3.94, "c": 7.938}, "sites": [["Ta", "1a", 0, 0, 0], ["Pd", "1c", 0.5, 0.5, 0], ["Pd", "1d", 0.5, 0.5, 0.5], ["Pd", "4i", 0, 0.5, 0.2381], ["Au", "1b", 0, 0, 0.5]], "relaxed_in": "r²SCAN", "starting_structure": "a calculated one from the Alexandria database"}, "values": {"mean_charges_e": {"Ta": 1.69, "Pd": -0.24, "Au": -0.24}, "charges_of_unlike_sites_e": {"Pd1": -0.41, "Pd2": 0.0, "Pd3": -0.26}, "mean_basin_volumes_Å3": {"Ta": 12.5, "Pd": 15.5, "Au": 17.9}}, "ground_state": {"method": "r²SCAN", "program": "our DFT code", "energy_above_hull_meV_per_atom": 0, "magnetic_order": "none"}, "run_times": {"this_property": ["Our DFT code, r²SCAN single point with Bader charges (8 atoms, 810 k-points): 25 s on 4 vCPUs (AMD EPYC)."]}}